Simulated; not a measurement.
{"formula": "CaAl2Si2", "space_group": "I4/mmm", "property": "band gap", "method": {"name": "HSE06, without phonons or spin–orbit coupling", "program": "dft", "known_error": "In our tests HSE06 closed several narrow gaps, of up to 0.3 eV, and an optical one of 0.75 eV. A zero can also be false where the real crystal has a lower symmetry."}, "values": {"band_gap_eV": 0.0}, "measured": ["Measured on CaAl2Si2 (CaAl2Si2 type, P-3m1): band gap 0 eV (a metal, no gap)."], "structure": {"cell": {"a": 4.114, "c": 11.194}, "sites": [["Ca", "2a", 0, 0, 0], ["Al", "4d", 0, 0.5, 0.25], ["Si", "4e", 0, 0, 0.3827]], "relaxed_in": "r²SCAN", "starting_structure": "a calculated one from the Open Quantum Materials Database"}, "ground_state": {"method": "r²SCAN", "program": "dft", "energy_above_hull_meV_per_atom": 116, "band_gap_eV": 0.0, "magnetic_order": "none"}, "notes_on_the_results": {"notes": ["The remaining notes are on the crystal's structure and ground state.", "The crystal lies 116 meV per atom above another structure of this formula, a measured one (COD 1529999) in space group P-3m1."]}, "run_times": {"this_property": ["HSE06 single point with band energies (5 atoms, 147 k-points, bands at 6 k-points): 10 s on 16 vCPUs (Intel Xeon)."]}}